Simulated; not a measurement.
{"formula": "Hf3Ni4Bi2Sb2", "space_group": "I-42m", "property": "Mössbauer parameters", "of": {"nucleus": "121Sb"}, "method": {"name": "r²SCAN", "program": "dft", "known_error": "In our tests its isomer shifts missed 16 measured ones by 0.5 mm/s on average, and its quadrupole couplings missed 83 measured ones of various elements, three of them Sb's, by 10% in the median."}, "notes": ["The parameters are for atoms at rest. Velocities are for the γ ray of 37.13 keV. The coupling is eQVzz, for the ground level's tabulated quadrupole moment Q of −543 mb (Stone, IAEA, INDC(NDS)-0833, 2021).", "The isomer shift is against InSb, from the density at the nucleus by a straight line that is fitted to the measured shifts of 16 sites. In our tests that line put InSb itself at +0.47 mm/s, and not at zero. How well it ranks similar crystals hasn't been tested.", "Spin–orbit coupling is left out, which can move the gradients at and beside Hf, Bi and Sb. In our tests it moved some heavy elements' by next to nothing, and Bi's in Bi₂Se₃ by over half.", "The remaining notes are on the crystal's structure and ground state.", "Without spin–orbit coupling, the gap in r²SCAN of a compound of Pb, Bi or Po can be far wider than the real one, as it is in PbTe and Bi₂Te₃."], "values": {"sites": {"Sb": {"isomer_shift_mm_per_s": 2.44, "quadrupole_coupling_mm_per_s": 2.94, "Vzz_1e21_V_per_m2": -6.71, "asymmetry": 0.32, "Vzz_axis": "at right angles to c"}}}, "structure": {"cell": {"a": 6.09, "c": 12.142}, "sites": [["Hf", "2a", 0, 0, 0], ["Hf", "4d", 0, 0.5, 0.25], ["Ni", "8i", 0.2375, 0.2375, 0.1335], ["Bi", "4c", 0, 0.5, 0], ["Sb", "4e", 0, 0, 0.2618]], "relaxed_in": "r²SCAN", "starting_structure": "a calculated one from the Open Quantum Materials Database"}, "ground_state": {"method": "r²SCAN", "program": "dft", "energy_above_hull_meV_per_atom": 0, "magnetic_order": "none"}, "notes_on_the_results": {"notes": ["By Löwdin's projections, Sb's valence shell holds 1.52 s and 3.74 p electrons, of which the p orbital along the axis of Vzz holds 1.29 electrons, and the two across it 1.22 each on average. These counts move charge from anions to cations, so they compare only between sites with like neighbours, and to about 0.03 electron. In our tests an imbalance of under 0.2 electron followed the gradient poorly. In a few test crystals an s electron was worth about −19 mm/s of shift, and a p electron +1."]}, "run_times": {"this_property": ["r²SCAN single point with electric field gradients (11 atoms, 200 k-points): 32 s on 4 vCPUs (AMD EPYC).", "r²SCAN single point (11 atoms, 200 k-points): 41 s on 4 vCPUs (AMD EPYC).", "Together these used 4.9 vCPU-minutes."]}}